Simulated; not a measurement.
{"formula": "ZrTi2", "space_group": "Cmcm", "property": "optical response and colour of a metal", "method": {"name": "r²SCAN", "program": "dft", "known_error": "In our tests on 21 metals, its reflectance near 633 nm missed the measured one by 4 percentage points in the median, but by 19 to 28 in copper, TiN and AuAl₂, and in an earlier test by 38 in VN."}, "notes": ["The spectrum is that of independent particles, without local fields or spin–orbit coupling. The free electrons' damping isn't calculated, but taken as 0.1 eV. The transitions between bands are smeared by 0.1 eV, and their lifetimes, which would smooth peaks and dips, are left out.", "A reflectance is a flat surface's at normal incidence, and the colour is that of its mirror reflection in daylight. They and ε are means over polarisations. The film is free-standing and has that mean ε, and the sunlight is AM1.5G. The sphere is far smaller than the wavelength, and a value for a range is a mean over photon energy.", "The lowest plasmon is taken as the first energy at which ε₁ rises through zero with an ε₂ under 2, or under 5 if that zero is sharp. The strongest peak of energy loss can lie far higher. Over 8 eV ε₁ often grazes zero, so the plasmon can be many eV wide, and another zero could have counted. Its energy hasn't been tested against measurement."], "caution": "The crystal's structure or ground state is in some doubt; see the notes after the results.", "structure": {"cell": {"a": 3.069, "b": 15.861, "c": 4.768}, "sites": [["Zr", "4c", 0, 0.062, 0.25], ["Ti", "4c", 0, 0.3811, 0.25], ["Ti", "4c", 0, 0.7283, 0.25]], "relaxed_in": "r²SCAN", "starting_structure": "a calculated one from the Open Quantum Materials Database"}, "values": {"unscreened_plasma_energy_of_free_electrons_eV": 3.44, "least_unscreened_plasma_energy_over_polarisations_eV": 2.42, "polarisation_of_plasmon_and_onset": "along a", "lowest_plasmon_eV": 9.38, "interband_onset_eV": null, "reflectance_percent": {"450 nm": 59, "550 nm": 60, "633 nm": 62, "650 nm": 62}, "permittivity_at_633_nm": {"ε1": -3.5, "ε2": 29}, "interband_ε2": {"0.5 eV": 50, "0.75 eV": 61, "1 eV": 51, "1.25 eV": 40, "1.5 eV": 31, "2 eV": 27, "3 eV": 16, "5 eV": 6.9}, "plasmonic_quality_−ε1/ε2_at_633_nm": 0.12, "colour_CIELAB": {"L*": 82, "a*": 0, "b*": 1, "C*": 1}, "sunlight_absorbed_by_an_opaque_piece_percent": 38, "daylight_through_a_10_nm_film_percent": 17, "width_of_hyperbolic_range_eV": 0.0, "absorption_of_a_small_sphere_in_water_um2_per_um3": {"400 to 700 nm": 12, "700 to 1350 nm": 3.9}, "mean_interband_ε2_from_800_to_2500_nm": 48}, "ground_state": {"method": "r²SCAN", "program": "dft", "energy_above_hull_meV_per_atom": 50, "magnetic_order": "none"}, "notes_on_the_results": {"notes": ["The free electrons' plasma energy is 3.44 eV (4.0 along a, 2.4 along b and 3.6 along c). The plasmon is given for light polarised along a, where the crystal conducts best. That polarisation's ε₁ first rises through zero at 0.63 eV, but with an ε₂ of 33 that is too damped to count as a plasmon. The lowest zero that is sharp, or has little loss, is the plasmon at 9.38 eV.", "Up to 8 eV, the mean ε₂ of the transitions between bands has local peaks of 61 at 0.8 eV and 3.8 at 7.3 eV. For light polarised along a, the ε₂ of the transitions between bands is already over 1 at 0.3 eV, the lowest energy that is looked at, so no onset is given. A clear window, in which it stays under 1 just above the plasmon, is looked for only where the plasmon lies under 5 eV.", "At 633 nm, by axis, ε is −0.05 + 33i along a, 2.1 + 27i along b and −13 + 26i along c. Depending on the polarisation, it reflects 62% along a, 57% along b and 68% along c, a contrast of 11 points.", "The absorption of a small sphere of it in water has no strong, clear peak between 0.5 and 5 eV, but rises to 67 μm² per μm³ by 5 eV. The sphere's plasmon needs ε₁ near −3.5 and a small ε₂.", "From 0.83 eV to 2.22 eV, ε₁ is negative for one polarisation and positive for another, and that is the widest of several such stretches. But to count as hyperbolic it has to be larger in size than ε₂ in both, and no such range is 0.05 eV wide. Within that stretch it comes nearest at 1.04 eV, where ε is 11 + 41i along a, 6.0 + 43i along b and −17 + 66i along c.", "The remaining notes are on the crystal's structure and ground state.", "Another structure of this formula, one from the Materials Project in space group P6/mmm, lies 17 meV per atom below the crystal."]}, "run_times": {"this_property": ["r²SCAN single point with independent-particle optics (6 atoms, 560 k-points, 280-point k-mesh for the optics, 103 bands, k·p interpolation between the k-points): 61 s on 4 vCPUs (AMD EPYC)."]}}